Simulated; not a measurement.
{"formula": "La2Zr2O7", "space_group": "C2/m", "property": "point defect", "of": {"defect": "N on O's site", "site": ["O", "4i", 0.4412, 0, 0.7195]}, "method": {"name": "r²SCAN supercell at one k-point, searched from several starting structures in PBEsol, relaxed in VASP, given its energies by single points in our DFT code, corrected for its size, and set against HSE06's band edges", "program": "VASP 6.6.1 for the supercells' structures, with our DFT code for their energies, our DFT code for the band edges and the permittivity, our DFT code for the search for higher spins, and pydefect 0.10.1 for the correction", "known_error": "Twenty-four acceptors' levels were 0.26 eV from measured ones on average, and mostly too deep; formation energies were 0.5 eV off for Schottky and Frenkel pairs, nearly all in halides, and a like calculation of neutral oxygen vacancies was 0.8 eV off. All those tests but the oxygen vacancies' had VASP's energies for the supercells, and not our DFT code's. For those energies the cells weren't relaxed again in our DFT code, which would usually change the energies only slightly. A capture's relaxation and emission peak are more sensitive to that."}, "notes": ["The remaining notes are on the crystal's structure and ground state.", "The gap in r²SCAN is typically 20 to 30% too narrow, by our tests."], "caution": "Some of these results are doubtful; see the notes after them.", "values": {"host_band_gap_eV": 5.64, "stable_charges": null, "transition_levels": [{"charges": "+3/+2", "above_valence_band_eV": null, "below_conduction_band_eV": null}, {"charges": "+2/+1", "above_valence_band_eV": 1.53, "below_conduction_band_eV": 4.11}, {"charges": "+1/0", "above_valence_band_eV": null, "below_conduction_band_eV": null}, {"charges": "0/-1", "above_valence_band_eV": 2.06, "below_conduction_band_eV": 3.58}], "formation_energy_with_fermi_level_at_valence_band_top_eV": {"+3": null, "+2": null, "+1": null, "0": 2.44, "-1": 4.5}, "formation_energy_with_fermi_level_in_mid_gap_eV": 1.68, "growth_for_these_energies": {"favours_the_defect": "most", "chemical_potentials_from_elements_at_0_K_eV": {"N": -1.03, "O": -4.16}, "in_equilibrium_with": ["the phases into which the crystal would decompose, in its place", "N₂ gas at 1000 K and 1 bar", "solid ZrO₂ from the Materials Project", "solid Zr₂ON₂ from the Materials Project"]}, "unpaired_electrons": {"+3": null, "+2": null, "+1": null, "0": 1, "-1": 0}, "capture_of_a_carrier": {"charge_before": 0, "captures": "electron", "zero_phonon_line_eV": 3.58, "relaxation_energy_eV": 1.25, "mean_phonon_energy_meV": 51, "huang_rhys_factor": null, "classical_barrier_to_nonradiative_capture_eV": null, "emission_peak_if_radiative_eV": 2.33, "emission_width_at_300_K_eV": 0.69}}, "structure": {"cell": {"a": 7.189, "b": 10.04, "c": 5.651, "beta": 100.51}, "sites": [["La", "4g", 0, 0.3072, 0], ["Zr", "4i", 0.2531, 0, 0.4023], ["O", "2c", 0, 0, 0.5], ["O", "4i", 0.4412, 0, 0.7195], ["O", "8j", 0.2327, 0.1642, 0.2057]], "relaxed_in": "r²SCAN", "starting_structure": "a calculated one from the Alexandria database"}, "ground_state": {"method": "r²SCAN", "program": "our DFT code", "energy_above_hull_meV_per_atom": 156, "magnetic_order": "none"}, "notes_on_the_results": {"notes": ["Charges from +3 to −1 were calculated, in a supercell of 55 atoms whose images lie 9.9 Å apart. There, at one mean-value k-point, away from Γ, VASP relaxed 17 defect structures with PBEsol, and then, with r²SCAN, the best at each charge that the defect held. A relaxation stops, often at its first step in the second functional, once it is predicted to gain under 4 meV more in the first or 8 meV in the second, and that gain is counted. One that runs out of steps may have up to 50 meV left. The size correction (after Kumagai and Oba) uses a static permittivity of 10.1 to 15.3 by axis. Of three sites it is on the one that is lowest at a charge of −1, by 0.42 and 0.44 eV in PBEsol. Its other charges were started only there, and on another site its levels may differ.", "Aligned by the mean electrostatic potential, HSE06's valence-band top lies 0.69 eV below r²SCAN's, and its conduction-band bottom 0.34 eV above r²SCAN's, whose gap is 4.61 eV with the supercell's settings. Unless it is said below, a deep level stays put while those edges move, so its depth changes by that edge's shift.", "The formation energies and levels are from single points in our DFT code with r²SCAN, at the same k-point, on the structures that VASP relaxed: the perfect cell's and the defect's at charges of +3, +2, +1, 0 and −1. The elements' energies are our DFT code's too, as the chemical potentials are. The structures, the spins, the orbitals that decide which states count and the relaxation that follows a capture are VASP's. So are r²SCAN's own gap and band edges above, and the energy by which the perfect crystal traps a carrier, which therefore compares only roughly with the energies here.", "At a charge of −1, it has 2 Zr at 2.04 to 2.25 Å and 2 La at 2.44 Å, where O had 2 Zr at 2.04 to 2.42 Å and 2 La at 2.49 Å. At a charge of 0, with one unpaired electron and 73% of the atoms' spin on one N, it has 2 Zr at 2.11 to 2.46 Å and 2 La at 2.55 Å, where O had 2 Zr at 2.04 to 2.42 Å and 2 La at 2.49 Å. At a charge of +1, it has 1 O at 1.60 Å and 2 Zr at 2.09 to 2.28 Å, where O had 2 Zr at 2.04 to 2.42 Å and 2 La at 2.49 Å (of which 2 La are now 2.84 Å away), and lies 0.6 Å off the site. At a charge of +2, with one unpaired electron and 90% of the atoms' spin on one N and one O, it has 1 O at 1.41 Å and 2 Zr at 2.18 to 2.32 Å, where O had 2 Zr at 2.04 to 2.42 Å and 2 La at 2.49 Å (of which 2 La are now 3.06 Å away), and lies 0.8 Å off the site. At a charge of +3, with two unpaired electrons and 83% of the atoms' spin on one N and one O, it has 1 O at 1.30 Å and 1 Zr at 2.54 Å, where O had 2 Zr at 2.04 to 2.42 Å and 2 La at 2.49 Å (of which 2 La are now 3.15 Å away and 1 Zr is now 2.27 Å away), and lies 0.8 Å off the site, and one O atom has moved 0.7 Å towards the defect's site.", "These energies put the crystal 99 meV per atom above its competing phases of other formulas, so it is taken as level with them, which narrows the chemical potentials' range or fixes them.", "Where a closed shell's last filled and first empty orbitals lay close in energy and were at least partly localised, our DFT code relaxed it in r²SCAN both without spin and as a triplet. For the charge of +3, where they lay 0.08 eV apart, the triplet was then relaxed in VASP too, and there it lies 0.33 eV lower than the closed shell, and so takes its place. No state with opposed spins and no net moment was sought.", "At a charge of 0 the defect can capture an electron from the conduction-band bottom, which frees 3.58 eV. The atoms then move, by 3.4 amu^½ Å in mass-weighted distance, and give 1.25 eV to phonons, so the emission peaks at 2.33 eV. Of that relaxation, 0.38 eV is the correction for the cell's size, mostly for the ions' polarisation beyond it. The motion and its forces are only those within the cell. By the forces that set off that motion, the phonons' mean energy is 51 meV. That makes the band 0.60 eV wide at half its height in the cold, and 0.69 eV at 300 K. The classical barrier to capture and the Huang–Rhys factor are too sensitive to the small forces that were left on the initial structure to be given. Any error in HSE06's gap passes into these energies. Stiff modes rule the phonons' mean energy, so a Huang–Rhys factor made from it would be a lower bound. In our tests in GaN, this method's emission peaks were 0.15 to 0.9 eV too low.", "Much of the conduction-band bottom lies on La, whose 4f levels r²SCAN misplaces, so the defect's levels are less sure than usual.", "This method gives each carrier all of its band edge's move from r²SCAN to HSE06, or none of it, though a carrier may really take a part. Carriers that several atoms near the defect share are given none, which may leave the calculated state too low at a charge of +3. That leaves the list of stable charges and the level (+3/+2) unsettled.", "N₂ and O₂ are taken as no richer than at 1000 K and 1 bar, and all else is at 0 K. With the Fermi level near enough to the valence-band top, or less than 1.14 eV below the conduction-band bottom, its energy is below zero, so it would form until it had pushed the Fermi level back. No growth is in equilibrium with so unstable a crystal. Its own atoms' chemical potentials are on average 0.10 eV higher than those that are used, and one element's may be many times that, which would shift the formation energies, but not the levels.", "The size correction reaches 1.6 eV, so the energy at a charge of +3 is less sure. By this method, the last hole at a charge of +3 is bound hardly more deeply, if at all, than one that traps itself in the perfect crystal, which gains 0.74 eV with its self-interaction avoided. So it may belong or pass to the host, and that charge may not be stable. The charge +1 came out stable by no more than this method's error, so it may not be stable at all. Each charge's spin was chosen at a k-point that splits degenerate levels, and in PBEsol unless another came close there or a triplet was run as above, so a higher one may be the true one. Only the nearest neighbours are listed, so longer bonds may be left out. HSE06 often makes so wide a gap too narrow, by a few tenths of an eV or, in the widest, by over 2 eV, so levels may lie further from one edge or both than is given, and one just inside the true gap may be missed. The edges' error also passes into the formation energies of charged states, and of those with a shallow or localised carrier.", "With two or more holes, this defect may have a lower structure than the search found, since the atoms around it can then bond or move in more ways than were tried. So the values that this is likeliest to change aren't given, and the others are for the structures that were found.", "The remaining notes are on the crystal's structure and ground state.", "The crystal lies 156 meV per atom above another structure of this formula, a measured one (COD 2002248) in space group Fd-3m."]}, "run_times": {"this_property": ["Our DFT code, r²SCAN single point (11 atoms, 48 k-points): 8 s on 4 vCPUs (AMD EPYC).", "Our DFT code, HSE06 single point with band energies (11 atoms, 30 k-points, bands at 3 k-points): 62 s on 16 vCPUs (AMD EPYC).", "Our DFT code, r²SCAN single point with band energies (11 atoms, 80 k-points, bands at 4 k-points): 9 s on 4 vCPUs (AMD EPYC).", "Our DFT code, r²SCAN DFPT Γ-point phonons, permittivity and Born charges with their ground state (11 atoms, 48 k-points, further k-points of its own for the field's response): 24 s on 16 vCPUs (AMD EPYC).", "pydefect, finite-size charge corrections, 22 runs: 2 to 6 s each on 4 vCPUs, summing to 61 s.", "Our DFT code, r²SCAN relaxation of a supercell's atoms, to compare its spins, 2 runs (55 atoms, 1 k-point): 72 s (3 steps) and 11 min (spin-polarised, 6 steps) on 4 vCPUs (Intel Xeon).", "Our DFT code, r²SCAN single point, 6 runs (55 atoms, 1 k-point): from 38 s to 90 s (spin-polarised) on 4 vCPUs (Intel Xeon), summing to 6.6 min.", "Its runs, timed or not, include those on the perfect crystal, and any on an element, but not those behind its hull of competing phases."]}}